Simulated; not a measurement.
{"formula": "CdS", "space_group": "P6_3mc", "property": "pair of antisites", "of": {"defect": "Cd and S on each other's sites", "charge": 0}, "method": {"name": "r²SCAN+rVV10 supercell, relaxed in a fixed cell", "program": "dft", "known_error": "It wasn't checked against measurement; in seven tests a larger cell changed it by up to 0.34 eV, and may change it by more where the two atoms aren't neighbours or leave their sites."}, "notes": ["DFT relaxed at least one pair, and any others may have been relaxed only by a learned potential (PET-OMat).", "Only the neutral defect was calculated, though in a crystal with a gap a charged one may cost less.", "The remaining notes are on the crystal's structure and ground state.", "The gap in r²SCAN+rVV10 is typically 20 to 30% too narrow, by our tests."], "caution": "Some of these results are doubtful; see the notes after them.", "structure": {"cell": {"a": 4.146, "c": 6.731}, "sites": [["Cd", "2b", "1/3", "2/3", 0], ["S", "2b", "1/3", "2/3", 0.3773]], "relaxed_in": "r²SCAN+rVV10", "starting_structure": "a measured one from the Crystallography Open Database"}, "values": {"energy_to_exchange_two_nearby_atoms_eV": null}, "ground_state": {"method": "r²SCAN+rVV10", "program": "dft", "energy_above_hull_meV_per_atom": 0, "magnetic_order": "none"}, "notes_on_the_results": {"notes": ["Its energy isn't settled. No pair that was calculated stays exchanged: on relaxing, an atom goes back to its own site."]}, "run_times": {"this_property": ["The learned potential PET-OMat, relaxations of a supercell with an antisite pair, 2 runs (72 atoms, 1 defect position): 29 to 49 s each on 16 vCPUs (Intel Xeon).", "r²SCAN+rVV10 relaxation in a fixed cell, 2 runs (72 atoms, 2×2×2 k-mesh): 13 min (16 steps) and 48 min (29 steps) on 16 vCPUs (AMD EPYC).", "r²SCAN+rVV10 single point, 4 runs (72 atoms, 2×2×2 k-mesh, spin-polarised): 1.9 to 3.6 min each on 16 vCPUs (AMD EPYC), summing to 11 min.", "r²SCAN+rVV10 single point, 2 runs (4 atoms): 3 s (144 k-points) and 4 s (324 k-points) on 4 vCPUs (AMD EPYC).", "Together these used 20 vCPU-hours.", "Its runs, timed or not, include those on the perfect crystal."]}}